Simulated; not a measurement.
{"material": "amorphous Ge₄₀As₂₂Se₃₈", "nominal_atomic_percent": {"As": 22.0, "Ge": 40.0, "Se": 38.0}, "how_its_cells_were_made": "A learned potential (a NEP) cooled 6 melts of about 100 atoms (starting temperature 1200 K) at 0.7 K/ps, under 0.3 GPa, and another, PET-MAD, annealed them. VASP, in r²SCAN+rVV10 without spin, then relaxed each glass's atoms and volume at 0 K. The melts were cooled under a load, which was chosen to bring six trial glasses near their measured densities. So fast a quench leaves more disorder than a real glass has, and the composition may really crystallise or unmix.", "cell": "Number 2 of 6. One cell's values scatter about the glass's.", "atoms_in_the_cell": {"As": 22, "Ge": 40, "Se": 38}, "structure": {"method": "A learned potential's quench, last relaxed in r²SCAN+rVV10 by our DFT code.", "cubic_cell_side_angstrom": 13.743, "positions_angstrom": {"As": [[0.56, 5.77, 3.99], [4.34, 7.94, 11.85], [4.77, 1.67, 6.2], [6.82, 5.45, 0.97], [5.79, 12.07, 3.97], [12.29, 6.33, 7.21], [2.75, 6.41, 4.86], [0.91, 6.21, 10.51], [3.62, 13.51, 10.89], [11.99, 11.28, 13.71], [11.62, 7.62, 13.13], [10.8, 11.96, 11.66], [5.36, 7.19, 1.93], [13.43, 2.51, 8.39], [0.73, 11.42, 3.06], [5.47, 8.9, 0.18], [2.71, 10.51, 1.84], [2.53, 5.22, 7.04], [3.51, 5.7, 12.41], [5.74, 13.39, 7.2], [1.18, 3.16, 6.53], [10.85, 7.17, 9.03]], "Ge": [[4.48, 12.21, 1.9], [12.55, 7.48, 10.86], [6.68, 7.48, 11.21], [2.49, 11.03, 13.19], [1.08, 9.33, 7.63], [5.69, 4.66, 12.65], [9.08, 1.26, 7.84], [0.91, 6.6, 1.65], [0.97, 0.25, 10.96], [11.45, 9.57, 8.66], [13.51, 8.75, 0.75], [0.2, 3.25, 4.15], [10.55, 9.59, 3.42], [9.54, 11.34, 8.54], [5.05, 4.83, 7.9], [8.52, 2.5, 13.67], [10.96, 1.6, 2.75], [9.02, 12.54, 2.47], [2.38, 1.0, 6.12], [7.03, 0.6, 9.13], [5.31, 0.73, 3.96], [5.71, 3.99, 2.56], [3.86, 12.68, 8.61], [11.79, 3.9, 7.25], [4.77, 11.45, 11.97], [12.97, 7.74, 4.96], [0.03, 3.91, 10.45], [8.57, 12.94, 12.28], [11.45, 0.53, 10.9], [7.74, 3.67, 6.37], [5.17, 1.62, 10.56], [8.58, 5.24, 4.54], [9.24, 6.25, 2.17], [12.84, 12.81, 1.77], [5.37, 8.78, 8.21], [3.3, 6.11, 1.12], [7.92, 8.94, 5.64], [0.81, 6.77, 8.13], [11.97, 5.23, 13.4], [2.06, 13.25, 4.12]], "Se": [[0.36, 4.6, 0.42], [3.74, 10.31, 9.07], [3.32, 0.64, 2.4], [1.68, 13.1, 7.68], [7.71, 8.57, 13.06], [3.86, 3.16, 9.32], [8.08, 9.06, 3.3], [11.54, 4.07, 11.34], [6.03, 5.1, 4.63], [4.07, 6.96, 8.96], [1.04, 12.92, 13.23], [9.02, 1.58, 11.33], [5.52, 2.28, 12.83], [1.46, 8.93, 12.64], [6.85, 1.91, 2.56], [9.77, 0.45, 0.73], [7.49, 8.63, 9.26], [10.41, 4.16, 1.15], [7.55, 12.11, 9.92], [9.71, 3.54, 8.41], [13.16, 1.39, 1.57], [10.89, 13.47, 8.36], [12.54, 10.12, 6.67], [13.09, 9.8, 10.37], [7.23, 5.16, 10.88], [5.95, 12.61, 0.13], [11.23, 12.93, 3.69], [8.71, 11.16, 6.26], [1.29, 2.5, 11.89], [8.84, 6.87, 6.35], [11.43, 7.3, 2.91], [5.54, 8.87, 5.88], [2.06, 8.68, 5.34], [11.59, 3.32, 4.95], [3.38, 3.9, 2.17], [9.94, 10.57, 1.09], [3.72, 11.75, 5.14], [8.51, 1.33, 5.57]]}}, "density": {"method": "The volume that VASP's r²SCAN+rVV10 gave after the learned potential's quench.", "known_error": "It was about 4% under the measured density in 32 chalcogenide glasses and films.", "g_per_cm3": 4.83}, "thermal_conductivity": {"method": "Calculated by the harmonic theory of Allen and Feldman, in r²SCAN+rVV10 without spin, by our plane-wave PAW DFT code. That relaxed the cell's atoms again at its volume, to 0.003 eV/Å, and found its force constants by perturbation theory, at 300 eV and Γ. They were interpolated to 4×4×4 wavevectors, with the long-ranged forces of the Born charges. A mode's diffusivity sums its couplings to the others by the heat flux, and we gave that sum's delta function a Gaussian's standard deviation of 0.44 meV, which is four spacings of the lower half of the modes. The modes have Bose–Einstein statistics, and the structure is frozen at every temperature. Anharmonicity, the long free paths of sound waves, any electrons' heat and a film's interfaces are left out.", "known_error": "It usually reads low, and it failed its check on changes. For about 35 chalcogenide glasses and films at room temperature, it gave a median of about 0.75 of the measured value, and 0.6 to 1.15 for eight in ten. Most bulk selenides read about 0.7, as did Ge₂Sb₂Te₅, the best-measured film, while one laboratory's films and two Te-rich glasses mostly read high. It followed the changes among bulk Ge–Ga–Se glasses, but among like tellurides it did worse than assuming none. Other temperatures are unchecked, and many such glasses soften or crystallise below 600 K.", "at_300_k_w_per_m_k": 0.189, "along_x_y_and_z_at_300_k_w_per_m_k": [0.162, 0.189, 0.216], "by_temperature_w_per_m_k": {"100 K": 0.167, "150 K": 0.179, "200 K": 0.185, "250 K": 0.187, "300 K": 0.189, "400 K": 0.19, "500 K": 0.191, "600 K": 0.192}}, "dielectric_response": {"method": "Perturbation theory in r²SCAN+rVV10 by our DFT code, on one shifted k-point, with the ions' part from the harmonic modes at Γ. One soft mode can dominate that part in a cell.", "known_error": "These weren't checked against measurements, and defect levels in a quenched cell's gap can inflate them. In 99 chalcogenide cells the electronic constant was a median 6% above that of a method in VASP, and the static one 9%. In this cell, the program warned that the k-points may be too few for this response.", "electronic_dielectric_constant": 14.1, "static_dielectric_constant": 21.7, "mean_born_charges_e": {"As": -0.32, "Ge": 2.02, "Se": -1.94}}, "run_times": ["r²SCAN+rVV10 relaxation, perturbation theory with a field and Allen–Feldman sums in our DFT code (100 atoms): 884 s on 16 vCPUs (AMD EPYC)."]}